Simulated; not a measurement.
{"formula": "SrLaPdPt", "space_group": "Amm2", "property": "electric field gradients and quadrupole couplings", "method": {"name": "r²SCAN", "program": "our DFT code", "known_error": "These runs use's own PAW data, which differ from the ground state's."}, "notes": ["The gradients are for atoms at rest. Vzz is the tensor's principal value of largest size. A coupling is the size of eQVzz/h, for the isotope's tabulated quadrupole moment Q (Stone, IAEA, INDC(NDS)-0833, 2021).", "Spin–orbit coupling is left out, which can move the gradients at and beside Pt. In our tests it moved some heavy elements' by next to nothing, and Bi's in Bi₂Se₃ by over half.", "We haven't compared a gradient at Pt with measurement, so the known error doesn't cover it."], "caution": "Some of these results are doubtful; see the notes after them.", "values": {"sites": {"Sr": {"Vzz_1e21_V_per_m2": -1.48, "asymmetry": 0.89, "isotope": "87Sr", "quadrupole_coupling_size_MHz": 10.9, "highest_NQR_line_MHz": 1.69}, "La": {"Vzz_1e21_V_per_m2": 6.22, "asymmetry": 0.39, "isotope": "139La", "quadrupole_coupling_size_MHz": 31.0, "highest_NQR_line_MHz": 6.53}, "Pd": {"Vzz_1e21_V_per_m2": 6.26, "asymmetry": 0.83, "isotope": "105Pd", "quadrupole_coupling_size_MHz": 99.9, "highest_NQR_line_MHz": 27.2}, "Pt": {"Vzz_1e21_V_per_m2": 18.2, "asymmetry": 0.81, "Vzz_axis": "along b"}}}, "structure": {"cell": {"a": 4.455, "b": 4.068, "c": 11.513}, "sites": [["Sr", "2a", 0, 0, 0], ["La", "2b", 0.5, 0, 0.2722], ["Pd", "2b", 0.5, 0, 0.5661], ["Pt", "2a", 0, 0, 0.7265]], "relaxed_in": "r²SCAN", "starting_structure": "a calculated one from the Alexandria database"}, "ground_state": {"method": "r²SCAN", "program": "our DFT code", "energy_above_hull_meV_per_atom": 18, "magnetic_order": "none"}, "notes_on_the_results": {"notes": ["By Löwdin's projections in our DFT code, Pt's d orbitals hold 9.08 electrons, and dxy + dx²−y² − (dxz + dyz)/2 − dz² is 0.00, with z along the axis of Vzz. These counts move charge from anions to cations, so they compare only between sites with like neighbours, and to about 0.03 electron. A positive imbalance makes Vzz more positive, but uneven p orbitals, which aren't counted, often outweigh it.", "The gradient at Pd and Pt is what is left of large parts that cancel. In our repeats of gradients over 0.3 × 10²¹ V/m² that passed our other checks, our DFT code's and VASP's sizes differed by over a quarter at 3 of 36 sites of Pd.", "At Sr, La and Pd, a coarser mesh of k-points may change the gradient by up to a quarter, or by 0.04 × 10²¹ V/m² where it is small.", "Where the asymmetry is near 1, Vzz's sign and axis say little."]}, "run_times": {"this_property": ["Our DFT code, r²SCAN single point with electric field gradients (4 atoms, 9,600 k-points): 38 s on 16 vCPUs (Intel Xeon).", "Our DFT code, r²SCAN single point with electric field gradients on a coarser k-mesh as a check (4 atoms, 3,900 k-points): 99 s on 4 vCPUs (Intel Xeon).", "Our DFT code, r²SCAN single point (4 atoms, 2,112 k-points): 63 s on 4 vCPUs (AMD EPYC).", "Together these used 21 vCPU-minutes."]}}